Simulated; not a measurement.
{"formula": "Pd2In3", "space_group": "P-3m1", "property": "relaxed structure and ground state", "method": {"name": "LAK", "program": "VASP 6.6.1", "in_general": "The crystal is relaxed with density functional theory in VASP, a plane-wave PAW code, using LAK, a meta-GGA functional, with spin. DFT starts from a learned potential's guess (PET-MAD or PET-OMat) where that lies near the starting structure, and from the starting structure too where the guess goes far. A few collinear magnetic orders are tried wherever a moment survives, and the relaxation keeps the starting symmetry unless such an order lowers it. All this is at 0 K, for perfectly ordered crystals, without zero-point energy, spin–orbit coupling, a Hubbard U or long-range dispersion forces. VASP gives the energies, forces and stresses, and our own optimiser moves the atoms and the cell, with the stress corrected for the finite cutoff."}, "values": {"volume_Å3_per_atom": 21.48, "density_g_per_cm3": 8.62, "formation_energy_eV_per_atom": -0.497, "band_gap_eV": 0.0, "magnetic_order": "none"}, "structure": {"cell": {"a": 4.665, "c": 5.699}, "sites": [["Pd", "2d", "1/3", "2/3", 0.149], ["In", "1a", 0, 0, 0], ["In", "2d", "1/3", "2/3", 0.6439]], "relaxed_in": "LAK", "starting_structure": "a calculated one from the Materials Project", "before_relaxation": {"space_group": "P-3m1", "cell": {"a": 4.561, "c": 5.564}, "sites": [["Pd", "2d", "1/3", "2/3", 0.15], ["In", "1a", 0, 0, 0], ["In", "2d", "1/3", "2/3", 0.6449]]}}, "notes_on_the_results": {"notes": ["Relaxed Pd₂In₃: space group P-3m1, 5 atoms in the primitive cell, 21.48 Å³ per atom, 8.62 g/cm³", "Neighbours: Pd has 8 In (4 at 2.82, 1 at 2.88 and 3 at 2.94 Å) and 3 Pd at 3.18 Å. In1 has 6 Pd at 2.82 Å and 6 In at 3.37 Å. In2 has 5 Pd (1 at 2.82, 1 at 2.88 and 3 at 2.94 Å) and 6 In (3 at 3.15 and 3 at 3.37 Å).", "Formation energy: −0.497 eV per atom, from fcc Pd (space group Fm-3m, ferromagnetic in LAK, unlike the real metal) and tetragonal In (space group I4/mmm).", "Magnetism: no moments. No lower state came from starting with parallel spins.", "Band gap (LAK): none, so it is a metal. The density of states at the Fermi level, averaged over about 0.1 eV, is 0.27 per eV per atom."]}, "run_times": {"this_calculation": ["VASP, LAK single point, 4 runs (5 atoms): from 1.7 min (4×4×4 k-mesh, spin-polarised, light settings) to 3.5 min (288 k-points, spin-polarised, light settings) on 4 vCPUs (Intel Xeon), summing to 10 min.", "The learned potential PET-OMat, finite-difference Hessian to precondition DFT's relaxation, 2 runs (5 atoms): 8 to 9 s each on 4 vCPUs (AMD EPYC).", "VASP, LAK relaxation, 2 runs (5 atoms): 3.4 min (243 k-points, 5 steps) and 4.5 min (525 k-points, 4 steps) on 16 vCPUs (AMD EPYC).", "VASP, LAK single point with band energies (5 atoms, 525 k-points, bands at 117 k-points): 5.2 min on 16 vCPUs (AMD EPYC).", "Together these used 4.2 vCPU-hours."]}}